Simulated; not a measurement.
{"formula": "Co7Ni9", "space_group": "Pm-3m", "property": "plasma frequency and Fermi velocity", "method": {"name": "r²SCAN", "program": "The DFT code and BoltzTraP2 26.3.1", "known_error": "In our tests on 28 metals, its plasma frequencies missed the measured ones by 13% in the median and were mostly too high, most of all in the magnets Fe and FeSn, at 1.7 and 2.6 times the measured."}, "notes": ["BoltzTraP2 interpolated the bands from 1938 irreducible k-points. The sums over the Fermi surface are at 300 K, without spin–orbit coupling. The plasma frequency is Drude's, unscreened. All electrons are taken to have one mean free path λ, which isn't calculated. Correlations that make electrons heavier are left out.", "These are the figures of the magnetic order that is given, and can change much with that order.", "The remaining notes are on the crystal's structure and ground state.", "r²SCAN puts the magnetic metals Cr, Fe and Co too low in energy beside many of their compounds, so one that has been made can seem unstable, most of all where that element is among its competing phases.", "r²SCAN can give a metal moments that are too large, or that the real one lacks, and can choose the wrong order."], "structure": {"cell": {"a": 5.596}, "sites": [["Co", "1a", 0, 0, 0], ["Co", "3c", 0, 0.5, 0.5], ["Co", "3d", 0.5, 0, 0], ["Ni", "1b", 0.5, 0.5, 0.5], ["Ni", "8g", 0.2489, 0.2489, 0.2489]], "relaxed_in": "r²SCAN", "starting_structure": "a guess, made by putting other elements into another crystal's structure, and relaxing or resizing it with learned potentials"}, "values": {"plasma_frequency_eV": 6.84, "rms_fermi_velocity_1e5_m_per_s": 4.49, "resistivity_times_mean_free_path_1e-16_ohm_m2": 6.42, "spin_polarisation_of_current_percent": 53}, "ground_state": {"method": "r²SCAN", "program": "dft", "energy_above_hull_meV_per_atom": 141, "magnetic_order": "ferromagnetic"}, "notes_on_the_results": {"notes": ["The mean plasma frequency is 5.98 eV for the majority spin and 3.32 eV for the minority spin, which add in squares. In these sums the two spins have 0.14 and 0.83 states per eV and atom, with root-mean-square velocities of 10.2 and 2.36 × 10⁵ m/s. With one relaxation time, the current's spin polarisation is 53%, in favour of the majority spin."]}, "run_times": {"this_property": ["r²SCAN single point with band energies, 28 runs (16 atoms, 500 k-points, spin-polarised): from 17 s (bands at 28 k-points) to 49 s (bands at 160 k-points) on 16 vCPUs, summing to 18 min.", "BoltzTraP2, band interpolation and Boltzmann transport, 6 runs (16 atoms): from 65 s (37 bands, 28 irreducible k-points) to 1.9 min (40 bands, 1,938 irreducible k-points) on 4 vCPUs, summing to 7.5 min.", "Together these used 5.2 vCPU-hours."]}}